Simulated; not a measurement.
{"step": "Co(iPr-amd)2* → Co(iPr-amd)* + iPr-amd*", "covered_by": "I*, 6 in the cell, or 4.0 a nm²", "abbreviations": {"iPr-amd": "N,N'-diisopropylacetamidinate, C8H17N2"}, "face": "CoSi₂(111)", "about": "Part of a network of reactions for the thermal atomic layer deposition of CoSi2 on itself. The slab was cut from the crystal at rev-vdW-DF2's lattice (a = 5.349 Å), and is 10.7 Å thick, with its lowest 50% of atoms held and Si outermost. In rev-vdW-DF2 it had the lowest surface energy of 18 endings of 9 low-index faces that aren't polar, each in its smallest cell, at chemical potentials midway between those of the film's equilibria with its two neighbouring solids. In rev-vdW-DF2's tests of this slab with Cl, CO and an adatom, a finer k-mesh than the energies' moved an energy of adsorption by up to 0.02 eV (1.6%), a wider cell (where the site was the same) by 0.01 eV (1.2%), and more held layers by 0.09 eV (7.5%), where the percentages are of those energies' mean size.", "method": "Plane-wave PAW DFT in our DFT code. rev-vdW-DF2 made the structures and vibrations, from starts that learned potentials proposed, and r²SCAN+rVV10, optB88-vdW and RPBE are single points on those structures. optB88-vdW is close kin to rev-vdW-DF2, so their agreement shows little. RPBE has no dispersion, so it binds large fragments too weakly, to the slab and to each other. A star marks what is adsorbed. Energies are electronic, with no zero-point energy unless they say so. PET-MAD ran with D3 dispersion. The slab is Co48Si96, with its lowest 72 atoms held, in a cell of 1.49 nm² by 32.5 Å, with a dipole correction. Its k-mesh is 2×2 shifted for structures and 3×3 shifted for energies, which are extrapolated from a Gaussian smearing of 0.2 eV. Each energy had a search for lower electronic states. rev-vdW-DF2's also tested for a magnet, and the other methods have spin only where it found one. In a bond or a structure the slab's atoms are marked (s) and the layer's (l), and z is from the slab's highest atom under the layer alone. Atoms count as bonded within 1.22 times the sum of their covalent radii plus 0.1 Å, and hollows of different stacking aren't told apart. Wavenumbers are with the slab held still, so by the reduced mass the stretch of a bond to one of its atoms is too low, by up to about half where that atom is much the lighter. The layer is held still too, so the stretch of a heavy atom's bond to one of its light atoms can be several times too low. The layer's copies are spectators, and whatever the equation names is added to them. Every structure has that same count, which stay whole on the slab but are arranged anew, and its energy is taken against the layer alone, as its own search arranged it, which needn't be the lowest way. What is added can squeeze the spectators into the rest of a small cell, which can cost more than on a wide face at this coverage. Only a metal atom that is added, bare or in a complex, may bond to spectators, and not if one of its ligands is their like. Any other bond to one counts as another species, and so as another step. Whether such a layer would form, or last at a process's temperature, isn't tested here. Each reactant and product is at its lowest found, in a cell of its own with the whole layer. But Co(iPr-amd)2* was sought by landing the free molecule, so a lower form may lie behind a barrier. A path may pass through such a form, and the values still count from the given one.", "the_layer_alone_in_rev-vdW-DF2": {"copies_by_their_bonds": {"I to 1 Co and 1 Si": 6}}, "search": "The learned potential PET-MAD began 32 scans, tried tops in 48 further arrangements of the spectators, and refined the lowest. A further search put DFT's top on the clean face among the spectators. DFT tried only the lowest few paths, and a lower one may exist. Moves between sites, of the spectators too, are taken to be faster than the step.", "known_errors": ["Against 15 barriers of small molecules on Ru, Rh, Ir and NiAl, derived from measurements (three are those of functionals that match molecular beams, one of them RPBE), the mean absolute error was 0.41 eV (46% of the mean size) in rev-vdW-DF2, 0.50 (55%) in r²SCAN+rVV10, 0.35 (39%) in optB88-vdW and 0.16 (18%) in RPBE. On average rev-vdW-DF2 put the 7 from the gas 0.56 eV (77%) too low, the 5 splittings on the surface 0.29 eV (31%) too low and the 3 recombinations 0.28 eV (22%) too high. In rev-vdW-DF2, 29 differences between them of over 0.2 eV (0.87 on average) were 58% off, and 86% had the right sign. So rev-vdW-DF2 missed our pass mark (0.2 eV and 25%, with differences under 50% off and 85% right in sign). RPBE met it. Trends between faces are barely tested. No measured case had a halogen, a precursor or a large ligand, or was on Mo or a silicide.", "In all 26 whole reactions that were checked against tabulated enthalpies (of metal halides, carbonyls and RuO₄), all four methods put the way from the gaseous precursor to the film too far uphill, by a mean 1.6 to 1.9 eV a molecule (47% to 57% of the mean size). Their spread doesn't show this error, and how it's shared among the steps is unknown.", "That check is of clean faces. Among spectators only two values were checked, water's binding among O on Ru and CO's barrier to burning among O on Rh (with 0.44 of a layer, against the measured 0.5), and the mean absolute error was 0.18 eV (20% of the mean size) in rev-vdW-DF2, 0.33 (37%) in r²SCAN+rVV10, 0.18 (21%) in optB88-vdW and 0.27 (30%) in RPBE. These are too few for a pass.", "A lower arrangement may exist. A fragment that is no step's reactant has seldom had such a start.", "Of 161 random states and tops on covered faces, a search twice as long from another seed found one lower by over 0.1 eV for 29 (18%), by 1.12 eV at most, and only a higher one for 25. It found one for 1 of the 2 that had none.", "In 14 random cases with no spin in the narrower cells, VASP's r²SCAN+rVV10 gave the saddles' heights over their two ends within 0.008 eV of this program's on average (1.0% of their mean size), and 0.04 eV at worst."], "outcome": "The top is a saddle that was converged on DFT's forces, with a negative curvature along its mode. DFT relaxations from its two sides gave the structures before and after it. Those could stop at 0.05 eV/Å, so either may be a shelf and no true minimum.", "top_above_the_reactants_eV": {"covered": {"rev-vdW-DF2": 1.61, "r²SCAN+rVV10": 1.05, "optB88-vdW": 1.65, "RPBE": 3.01, "range": "1.96 eV, 107% of their mean size (0.60 eV without RPBE)"}}, "top_above_the_free_molecule_eV": {"covered": {"rev-vdW-DF2": 0.03, "r²SCAN+rVV10": -0.14, "optB88-vdW": -0.31, "RPBE": 3.89, "range": "4.20 eV, 384% of their mean size (0.34 eV without RPBE)", "signs": "differ, but only by RPBE's"}}, "rates": {"about": "By transition-state theory, at kT/h over the highest in free energy of the top and the two sides, with no tunnelling, diffusion or count of equivalent paths. Where two fragments meet, a constant is per site, and is to be multiplied by both coverages. The adsorbate's atoms vibrate harmonically on a rigid slab, with imaginary modes and those under 50 cm⁻¹ raised to that, which understates the entropy of what is loosely bound. They leave out the layer's own vibrations and the entropy of its arrangements. The products apart have no energy here, so no rise to them is counted.", "°C": [200, 300, 400], "forward": {"rev-vdW-DF2_zero_point_change_to_the_top_eV": -0.02, "rev-vdW-DF2_prefactor_over_the_top_at_300_°C_per_s": "5.2e+10", "log10_rate_constant_per_s": {"rev-vdW-DF2": [-6.1, -3.2, -1.2], "r²SCAN+rVV10": [-0.2, 1.7, 3.0], "optB88-vdW": [-6.6, -3.6, -1.5], "RPBE": [-21.0, -15.5, -11.6], "range": [20.8, 17.2, 14.6], "range_without_RPBE": [6.4, 5.3, 4.5]}}, "from_the_gas": {"about": "Of an ideal gas that is trapped at every collision, and then either leaves or takes this step, on 15 sites a nm². It assumes a free way to where the path begins, which may be a ready hole in the layer, so the real chance may be orders of magnitude lower.", "collisions_per_site_and_s_at_10_Pa": [4400.0, 4000.0, 3700.0], "log10_chance_per_collision_if_the_way_in_is_free": {"rev-vdW-DF2": [-9.8, -9.6, -9.4], "r²SCAN+rVV10": [-7.9, -8.0, -8.1], "optB88-vdW": [-6.1, -6.5, -6.8], "RPBE": [-50.9, -43.5, -38.3], "range": [44.8, 37.0, 31.5], "range_without_RPBE": [3.7, 3.1, 2.6]}}}, "in_rev-vdW-DF2": {"apart": {"Co(iPr-amd)2*": "it lies clear of the slab; Co to a spectator's I"}, "along_the_path": {"before": {"eV_against_the_top_on_the_structures_mesh": -0.71, "parting_Co1–N45_Å": 1.94, "bonded": "N to 1 Si"}, "top": {"eV_against_the_top_on_the_structures_mesh": 0.0, "parting_Co1–N45_Å": 2.44, "bonded": "Co to 1 Si; N to 1 Si; Co to a spectator's I"}, "after": {"eV_against_the_top_on_the_structures_mesh": -1.0, "parting_Co1–N45_Å": 4.79, "bonded": "Co to 1 Co and 2 Si; N to 1 Si; Co to a spectator's I"}}, "at_the_top": {"bonds_to_the_slab_Å": {"Co1–Si(s)": [2.67], "N34–Si(s)": [1.82]}, "own_bonds_Å": {"C2–C6": 1.51, "Co1–N7": 2.01, "C6–N7": 1.34, "N7–C8": 1.46, "C8–C10": 1.54, "C8–C14": 1.53, "Co1–N18": 2.05, "C6–N18": 1.34, "N18–C19": 1.46, "C19–C21": 1.54, "C19–C25": 1.53, "C29–C33": 1.49, "C33–N34": 1.39, "N34–C35": 1.5, "C35–C37": 1.53, "C35–C41": 1.53, "C33–N45": 1.3, "N45–C46": 1.48, "C46–C48": 1.54, "C46–C52": 1.53}, "bader_charge_e": -0.47, "bader_charges_e": {"Co1": 0.8, "C2": 0.01, "C6": 0.99, "N7": -1.11, "C8": 0.37, "C10": 0.02, "C14": 0.01, "N18": -1.1, "C19": 0.36, "C21": 0.02, "C25": 0.02, "C29": -0.02, "C33": 0.97, "N34": -1.38, "C35": 0.32, "C37": 0.02, "C41": -0.01, "N45": -1.1, "C46": 0.35, "C48": 0.02, "C52": 0.03}, "work_function_eV": {"the_layer_alone": 4.58, "with_it": 3.87}, "moment_of_the_cell_μB": 2.61, "wavenumbers_cm-1": "93i 50 50 57 66 72 76 79 89 101 102 112 123 130 136 139 143 155 165 168 181 194 200 203 214 221 225 236 242 254 256 266 277 282 295 297 300 332 334 365 366 388 408 421 432 439 460 474 500 513 556 567 572 663 672 772 774 791 818 857 873 893 895 899 903 910 912 914 921 924 930 961 985 998 1007 1019 1044 1088 1093 1099 1103 1105 1110 1114 1132 1141 1147 1151 1168 1235 1249 1282 1287 1290 1292 1306 1321 1329 1329 1337 1340 1344 1345 1347 1359 1362 1363 1364 1393 1402 1408 1411 1421 1421 1424 1425 1427 1429 1431 1434 1440 1442 1446 1449 1453 1454 1457 1462 1468 1478 1529 2800 2900 2901 2908 2932 2935 2940 2942 2942 2946 2950 2951 2954 2973 2976 2995 2995 2998 3003 3005 3005 3009 3011 3011 3019 3021 3021 3030 3034 3046 3049 3052 3078 3086", "to_the_nearest_spectators_Å": ["Co1–I(l) 2.97", "H38–I(l) 2.88", "H32–I(l) 3.03"], "structure_Å": "Co1 0.00 0.00 2.59; C2 2.35 0.20 5.79; H3 1.82 0.13 6.75; H4 2.93 1.13 5.80; H5 3.05 -0.65 5.73; C6 1.38 0.15 4.64; N7 1.04 1.17 3.85; C8 1.51 2.55 3.94; H9 0.97 3.08 3.13; C10 1.12 3.25 5.25; H11 1.35 4.33 5.17; H12 0.04 3.15 5.44; H13 1.66 2.86 6.12; C14 3.00 2.69 3.62; H15 3.20 2.41 2.58; H16 3.32 3.74 3.74; H17 3.64 2.08 4.26; N18 0.77 -0.97 4.23; C19 1.05 -2.32 4.69; H20 2.11 -2.57 4.44; C21 0.88 -2.58 6.20; H22 1.57 -2.01 6.82; H23 -0.15 -2.35 6.52; H24 1.06 -3.65 6.39; C25 0.16 -3.28 3.91; H26 -0.90 -3.14 4.19; H27 0.24 -3.13 2.83; H28 0.43 -4.32 4.14; C29 -3.50 -1.39 2.87; H30 -3.67 -1.59 1.80; H31 -2.95 -2.22 3.32; H32 -4.51 -1.33 3.32; C33 -2.80 -0.08 3.03; N34 -3.12 0.93 2.13; C35 -3.25 2.30 2.72; H36 -3.84 2.84 1.96; C37 -4.05 2.33 4.02; H38 -4.88 1.61 4.01; H39 -4.48 3.34 4.15; H40 -3.42 2.12 4.89; C41 -1.93 3.05 2.93; H42 -1.34 2.54 3.70; H43 -1.34 3.10 2.00; H44 -2.14 4.08 3.24; N45 -1.98 0.21 4.00; C46 -2.01 -0.50 5.29; H47 -1.38 -1.40 5.21; C48 -3.40 -0.91 5.81; H49 -4.13 -0.09 5.69; H50 -3.81 -1.81 5.33; H51 -3.32 -1.12 6.89; C52 -1.39 0.44 6.34; H53 -2.08 1.26 6.57; H54 -0.45 0.87 5.98; H55 -1.19 -0.11 7.28; Si(s) 0.21 -1.26 0.24; Si(s) -3.03 0.72 0.32; I(l) 2.80 -0.73 1.95; I(l) -6.91 1.14 2.01; I(l) -6.92 -2.66 2.05"}}, "notes": ["Each method takes the free molecule at its own lowest spin, with 1 unpaired electron in rev-vdW-DF2, but 3 in r²SCAN+rVV10 and 3 in RPBE. On the surface they all began from rev-vdW-DF2's spin, so one that favours another may bind it too weakly, by up to several tenths of an eV.", "Co(iPr-amd)2* is bound differently on the clean face (Co to 1 Co and 1 Si; N to 1 Si (×2)), so the two faces' values are of unlike states.", "In RPBE the reactant lies above the free molecule at this structure, so barriers and rates from that state mean little there."], "doubts": ["The barrier to getting through the layer from the gas has no estimate here, and may be what limits this step."], "run_times": ["a search for a fragment's layers with the learned potential PET-MAD (158 atoms): 3,680 s on 16 vCPUs (AMD EPYC).", "anneals by molecular dynamics, and relaxations with a learned potential, and not DFT (150 atoms): 153 s on one shared H100.", "relaxations with a learned potential, and not DFT (150 atoms): 2 s on one shared H100.", "rev-vdW-DF2 relaxation of a slab in our DFT code, 4 runs (150 atoms): 108 to 171 s each on 16 vCPUs (AMD EPYC).", "rev-vdW-DF2 single point on a slab in our DFT code, with a search for lower electronic states, 3 runs (150 atoms): 118 to 2,638 s each on 16 vCPUs (AMD EPYC, Intel Xeon).", "a search for a fragment's poses with the learned potential PET-MAD (199 atoms): 2,814 s on 16 vCPUs (AMD EPYC).", "a search for a step's saddles with the learned potential PET-MAD, 3 runs (199 to 205 atoms): 1,865 to 6,967 s each on 16 vCPUs (AMD EPYC, Intel Xeon).", "a search for a fragment's poses among spectators with the learned potential PET-MAD (205 atoms): 1,149 s on 16 vCPUs (AMD EPYC).", "rev-vdW-DF2 search for a saddle and its ends in our DFT code, with the learned potential PET-MAD choosing the steps (205 atoms): 13,452 s on 16 vCPUs (Intel Xeon).", "r²SCAN+rVV10 single point on a slab in our DFT code, with a search for lower electronic states (150 atoms): 717 s on 16 vCPUs (Intel Xeon).", "optB88-vdW single point on a slab in our DFT code, with a search for lower electronic states (150 atoms): 332 s on 16 vCPUs (Intel Xeon).", "RPBE single point on a slab in our DFT code, with a search for lower electronic states (150 atoms): 85 s on 16 vCPUs (AMD EPYC).", "rev-vdW-DF2 single point on a slab in our DFT code, with a search for lower electronic states (205 atoms): 487 s on 32 vCPUs (AMD EPYC).", "r²SCAN+rVV10 single point on a slab in our DFT code, with a search for lower electronic states (205 atoms): 560 s on 32 vCPUs (AMD EPYC).", "optB88-vdW single point on a slab in our DFT code, with a search for lower electronic states (205 atoms): 406 s on 32 vCPUs (AMD EPYC).", "RPBE single point on a slab in our DFT code, with a search for lower electronic states (205 atoms): 318 s on 32 vCPUs (AMD EPYC).", "rev-vdW-DF2 force constants of an adsorbate by finite differences in our DFT code, 10 runs (205 atoms): 1,935 to 7,304 s each on 16 vCPUs (AMD EPYC, Intel Xeon)."]}